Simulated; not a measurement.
{"formula": "ZrSe3", "space_group": "P2_1/m", "property": "point defect", "of": {"defect": "P on Se's site", "site": ["Se", "2e", 0.0446, 0.25, 0.8267]}, "method": {"name": "HSE06 supercell at one k-point, with the atoms held where r²SCAN+rVV10 left them after a search in PBEsol, and corrected for its size", "program": "VASP 6.6.1, with our DFT code for the band gap and the permittivities, and pydefect 0.10.1 for the correction", "known_error": "Only two deep acceptors' levels were checked, which were 0.06 and 0.13 eV deeper than measured."}, "notes": ["Charges from +1 to −1 were calculated, in a supercell of 48 atoms whose images lie 10.3 Å apart. There, at one mean-value k-point, away from Γ, VASP relaxed nine defect structures with PBEsol, and then, with r²SCAN+rVV10, the best at each charge that the defect held. A relaxation stops, often at its first step in the second functional, once it is predicted to gain under 4 meV more in the first or 8 meV in the second, and that gain is counted. One that runs out of steps may have up to 50 meV left. The size correction (after Kumagai and Oba) uses a static permittivity of 6.9 to 17.4 by axis. Of three sites it is on the one that is lowest at a charge of −1, by 0.00 and 0.68 eV in PBEsol. Its other charges were started only there, and on another site its levels may differ.", "Only the nearest neighbours are listed, so longer bonds may be left out."], "caution": "The crystal's structure or ground state is in some doubt; see the notes after the results.", "values": {"host_band_gap_eV": 1.04, "stable_charges": [0, -1], "transition_levels": [{"charges": "0/-1", "above_valence_band_eV": 0.47, "below_conduction_band_eV": 0.57}]}, "structure": {"cell": {"a": 5.438, "b": 3.762, "c": 9.494, "beta": 97.56}, "sites": [["Zr", "2e", 0.2144, 0.25, 0.3435], ["Se", "2e", 0.0446, 0.25, 0.8267], ["Se", "2e", 0.6141, 0.25, 0.8326], ["Se", "2e", 0.737, 0.25, 0.4456]], "relaxed_in": "r²SCAN+rVV10", "starting_structure": "a measured one from the Crystallography Open Database"}, "ground_state": {"method": "r²SCAN+rVV10", "program": "our DFT code", "energy_above_hull_meV_per_atom": 0, "magnetic_order": "none"}, "notes_on_the_results": {"notes": ["VASP then ran HSE06 on three of the defect's structures and on the perfect cell, with the atoms held. Those are the states that were stable in r²SCAN or might become so, and the hybrid hasn't tested any other charge. The valence-band top is the perfect cell's highest level, moved by r²SCAN's step from its k-point to the true top, and the gap of 1.0 eV is HSE06's by our DFT code.", "As the Fermi level rises through the gap, the defect's charge goes from 0 to −1. (0/−1) lies 0.47 eV above the valence-band top and 0.57 eV below the conduction-band bottom. No positive state was found to be stable in the gap (though the crossing (+1/0) lies only 0.11 eV inside the valence band).", "Counting from the valence-band top, the study from r²SCAN+rVV10's energies, in the same gap, has (0/−1) at 0.44 eV.", "At a charge of −1, it has 1 Se at 2.31 Å and 2 Zr at 2.58 Å, where Se had 1 Se at 2.35 Å and 2 Zr at 2.74 Å. At a charge of 0, with one unpaired electron and 43% of the atoms' spin on one P, it has 1 Se at 2.25 Å and 2 Zr at 2.65 Å, where Se had 1 Se at 2.35 Å and 2 Zr at 2.74 Å, and lies 0.3 Å off the site.", "The remaining notes are on the crystal's structure and ground state.", "At its size, the gap in r²SCAN+rVV10 is typically 20 to 40% too narrow, by our tests, and can be under half the real one."]}, "run_times": {"this_property": ["Our DFT code, r²SCAN single point, 2 runs (8 atoms): 15 s (48 k-points) and 20 s (210 k-points) on 4 vCPUs (Intel Xeon).", "Our DFT code, r²SCAN single point with band energies (8 atoms, 120 k-points, bands at 191 k-points): 21 s on 16 vCPUs (Intel Xeon).", "Our DFT code, r²SCAN single point with band energies, 4 runs (8 atoms, 120 k-points): from 7 s (bands at 4 k-points) to 17 s (bands at 29 k-points) on 4 vCPUs, summing to 49 s.", "Our DFT code, HSE06 single point with band energies (8 atoms, 80 k-points, bands at 4 k-points): 56 s on 16 vCPUs (AMD EPYC).", "Our DFT code, r²SCAN DFPT Γ-point phonons, permittivity and Born charges with their ground state (8 atoms, 120 k-points, 480-point k-mesh for the density and further k-points of its own for the field's response): 7.6 min on 16 vCPUs (Intel Xeon).", "pydefect, finite-size charge corrections, 11 runs: 2 to 3 s each on 4 vCPUs (AMD EPYC), summing to 30 s.", "Its runs, timed or not, include those on the perfect crystal, and the semilocal search for the defect's structures."]}}